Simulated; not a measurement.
{"formula": "CrPt9Al2", "space_group": "P4/mmm", "property": "magnetic moments under pressure", "method": {"name": "r²SCAN, from cells of slightly less and more volume with the shape and atoms relaxed, at 0 K", "program": "dft", "known_error": "In our tests of r²SCAN on three strongly magnetic metals, the net moment's fall with pressure was within 12% of the measured one in two of them, but three times too small in YFe₂, and in 29 crystals whose d ln m/d ln V was 1 or more, another meta-GGA found no magnetic order in half, and typically differed by a factor of two in the rest."}, "notes": ["The values leave out spin–orbit coupling.", "The remaining notes are on the crystal's structure and ground state.", "r²SCAN puts the magnetic metals Cr, Fe and Co too low in energy beside many of their compounds, so one that has been made can seem unstable, most of all where that element is among its competing phases.", "A non-collinear magnetic order, of which none was calculated, may be lower.", "r²SCAN can give a metal moments that are too large, or that the real one lacks, and can choose the wrong order."], "values": {"log_moment_slope_with_log_volume": 0.86, "hydrostatic_bulk_modulus_GPa": 243}, "structure": {"cell": {"a": 3.894, "c": 11.678}, "sites": [["Cr", "1a", 0, 0, 0], ["Pt", "1c", 0.5, 0.5, 0], ["Pt", "2e", 0, 0.5, 0.5], ["Pt", "2h", 0.5, 0.5, 0.3342], ["Pt", "4i", 0, 0.5, 0.1681], ["Al", "2g", 0, 0, 0.3339]], "relaxed_in": "r²SCAN", "starting_structure": "a calculated one from the Alexandria database"}, "ground_state": {"method": "r²SCAN", "program": "dft", "energy_above_hull_meV_per_atom": 17, "magnetic_order": "antiferromagnetic"}, "notes_on_the_results": {"notes": ["With 2% less and more volume (steps of 0.02 in ln V), and the shape and atoms relaxed, in the same magnetic order, the pressure changes by +5.11 and −4.61 GPa, which is a bulk modulus of 243 GPa. Each 1% of volume changes a by 0.33% and c by 0.33%.", "The integral of the spin density's size, which is 0.33 μB per atom, changes by −1.73% when squeezed and by +1.70% when stretched, so d ln m/d ln V is 0.86."]}, "run_times": {"this_property": ["r²SCAN relaxation in a fixed cell, 7 runs (24 atoms, 324 k-points, spin-polarised): from 44 s (3 steps) to 2.1 min (2 steps) on 16 vCPUs, summing to 10 min."]}}